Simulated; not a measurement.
{"material": "amorphous Ge₄₆Te₄₁Se₁₃", "nominal_atomic_percent": {"Ge": 46.0, "Se": 13.0, "Te": 41.0}, "how_its_cells_were_made": "A learned potential (a NEP) cooled 6 melts of about 100 atoms (starting temperature 1200 K) at 0.7 to 6.3 K/ps, under 0.3 GPa, and another, PET-MAD, annealed them. VASP, in r²SCAN+rVV10 without spin, then relaxed each glass's atoms and volume at 0 K. The melts were cooled under a load, which was chosen to bring six trial glasses near their measured densities. So fast a quench leaves more disorder than a real glass has, and the composition may really crystallise or unmix.", "remarks": ["Some of these results are doubtful; see the notes after them."], "cells": 5, "density": {"method": "The volume that VASP's r²SCAN+rVV10 gave after the learned potential's quench.", "known_error": "It was about 4% under the measured density in 32 chalcogenide glasses and films.", "g_per_cm3": 5.3}, "thermal_conductivity": {"method": "Calculated by the harmonic theory of Allen and Feldman, in r²SCAN+rVV10 without spin, by our plane-wave PAW DFT code. That relaxed each cell's atoms again at its volume, to 0.003 eV/Å, and found its force constants by perturbation theory, at 300 eV and Γ. They were interpolated to 4×4×4 wavevectors, with the long-ranged forces of the Born charges. Those forces are left out in cells 1, 2, 3 and 5, where the filled and empty levels at that k-point, which may be a defect's, lie within 0.5 eV, and the levels there are smeared by 0.05 eV. A mode's diffusivity sums its couplings to the others by the heat flux, and we gave that sum's delta function a Gaussian's standard deviation of 0.33 to 0.35 meV, which is four spacings of the lower half of the modes. The modes have Bose–Einstein statistics, and the structure is frozen at every temperature. Anharmonicity, the long free paths of sound waves, any electrons' heat and a film's interfaces are left out.", "known_error": "It usually reads low, and it failed its check on changes. For about 35 chalcogenide glasses and films at room temperature, it gave a median of about 0.75 of the measured value, and 0.6 to 1.15 for eight in ten. Most bulk selenides read about 0.7, as did Ge₂Sb₂Te₅, the best-measured film, while one laboratory's films and two Te-rich glasses mostly read high. It followed the changes among bulk Ge–Ga–Se glasses, but among like tellurides it did worse than assuming none. Other temperatures are unchecked, and many such glasses soften or crystallise below 600 K.", "numerical_tests": "In tests on about ten chalcogenide cells, another k-point moved the value at 300 K by up to 4%, and the recommended 500 eV by about 1% at most. Leaving out the Born charges' forces lowered it by 2 to 6%. VASP's force constants, with our own sum, gave 7% more in one cell. Twice the atoms moved GeSe₂'s by −1 ± 3%.", "at_300_k_w_per_m_k": 0.162, "its_standard_error_over_the_cells": 0.004, "by_cell_at_300_k_w_per_m_k": {"1": 0.152, "2": 0.165, "3": 0.174, "4": 0.155, "5": 0.163}, "thermal_diffusivity_at_300_k_mm2_per_s": 0.122, "by_temperature_w_per_m_k": {"100 K": 0.15, "150 K": 0.157, "200 K": 0.16, "250 K": 0.161, "300 K": 0.162, "400 K": 0.163, "500 K": 0.163, "600 K": 0.163}}, "minimum_thermal_conductivity": {"method": "Cahill and Pohl's formula, for comparison, with the speeds of sound from Voigt's averages of VASP's r²SCAN+rVV10 elastic constants. For those a learned potential proposed how the ions follow a strain.", "known_error": "It reads high. For about 35 chalcogenides, the value at 300 K was a median 1.3 times the measured one, and 1.1 to 2.1 for eight in ten. Such cells' Young's moduli average about 14% under the measured ones, so the speeds are probably a little low.", "longitudinal_and_transverse_speeds_km_per_s": [2.53, 1.38], "at_300_k_w_per_m_k": 0.3, "at_high_temperature_w_per_m_k": 0.3}, "thermodynamics": {"method": "Our harmonic sums over the same r²SCAN+rVV10 modes of our DFT code, at constant volume.", "known_error": "They weren't checked against measurements. They leave out anharmonicity, expansion, the glass transition and the configurational entropy.", "heat_capacity_j_per_g_k": {"100 K": 0.199, "150 K": 0.228, "200 K": 0.241, "250 K": 0.247, "300 K": 0.251, "400 K": 0.255, "500 K": 0.257, "600 K": 0.258}, "vibrational_entropy_at_300_k_j_per_k_and_mole_of_atoms": 44.6, "zero_point_energy_mev_per_atom": 22.0}, "vibrations": {"method": "Our sums over the same harmonic r²SCAN+rVV10 modes and Allen–Feldman diffusivities of our DFT code, with the cells pooled. A participation ratio is 1 where all atoms share a mode's energy equally.", "known_error": "They weren't checked against measurements. In four cells of various glasses, VASP's wavenumbers agreed within about 5 cm⁻¹ (root mean square). So small a cell describes the lowest band poorly, and overstates a localised mode's participation ratio.", "columns": ["per cent of the modes", "their mean diffusivity in mm²/s", "per cent of the conductivity at 300 K", "their mean participation ratio at Γ", "per cent of the infrared intensity at Γ, by the Born charges of cell 4"], "by_wavenumber_per_cm": {"0 to 20": [2.2, 0.525, 9.9, 0.36, 0.9], "20 to 40": [9.0, 0.312, 23.9, 0.44, 2.0], "40 to 60": [13.1, 0.219, 24.3, 0.46, 3.7], "60 to 80": [14.3, 0.163, 19.5, 0.47, 4.5], "80 to 100": [10.5, 0.105, 9.2, 0.4, 4.2], "100 to 120": [6.7, 0.056, 3.1, 0.25, 7.3], "120 to 140": [6.7, 0.047, 2.6, 0.23, 13.9], "140 to 160": [7.5, 0.038, 2.3, 0.18, 14.5], "160 to 180": [7.5, 0.031, 1.9, 0.17, 13.4], "180 to 200": [6.4, 0.023, 1.2, 0.13, 8.9], "200 to 220": [6.7, 0.024, 1.3, 0.12, 12.2], "220 to 240": [4.4, 0.014, 0.5, 0.08, 7.0], "240 to 260": [2.7, 0.006, 0.1, 0.05, 2.1], "260 to 280": [1.8, 0.005, 0.1, 0.04, 4.8], "280 to 300": [0.5, 0.002, 0.0, 0.04, 0.6]}}, "notes_on_the_results": {"remarks": ["3 of the 6 melts showed Bragg peaks at first, and ended amorphous only when cooled again, faster.", "1 of the 6 melts ended with crystallites or stacked layers, and is left out."]}, "run_times": ["r²SCAN+rVV10 relaxation, perturbation theory and Allen–Feldman sums in our DFT code, 4 runs (100 atoms): 912 to 1,074 s each on 16 vCPUs (AMD EPYC).", "r²SCAN+rVV10 relaxation, perturbation theory with a field and Allen–Feldman sums in our DFT code (100 atoms): 1,089 s on 16 vCPUs (AMD EPYC)."]}